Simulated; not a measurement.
{"formula": "ScIrPdIn", "space_group": "F-43m", "property": "relaxed structure and formation energy", "method": {"name": "r²SCAN", "program": "our DFT code", "known_error": "On alloys and other crystals with few anions or none in our tests, it missed measured formation enthalpies by 0.05 eV per atom and volumes by 1.5% on average. Its competing phases and elements may have used any of our builds. Put on one zero, their energies agreed within 0.13 meV per atom in nine of ten, but about one magnetic run in fifty ended in another state."}, "notes": ["A learned potential took the relaxation's first steps, and DFT finished it. No distortion of lower symmetry was looked for, except any that an order of spins or orbitals brings, so the crystal may be unstable against one.", "The values with spin–orbit coupling rest on a further run, with no atom moved. All the others leave it out. In our tests on six compounds, our DFT code and VASP differed by 0.01 eV per atom on average in the coupling's effect on the formation energy.", "The hull is built from a list of measured and predicted phases of these elements, in the same method. Most of those were relaxed by a learned potential and then loosely by DFT, which in a few left the potential's cell as it was.", "In our tests the cohesive energies of 22 transition metals missed by 0.4 eV per atom on average, and a compound carries its elements' errors in proportion.", "The states at the Fermi level are averaged over about 0.1 eV.", "Our list of phases has no other structure of this formula, so none was compared."], "structure": {"cell": {"a": 6.479}, "sites": [["Sc", "4a", 0, 0, 0], ["Ir", "4c", 0.25, 0.25, 0.25], ["Pd", "4d", 0.75, 0.75, 0.75], ["In", "4b", 0.5, 0.5, 0.5]], "relaxed_in": "r²SCAN", "before_relaxation": {"source": "a calculated one from the Alexandria database", "space_group": "F-43m", "cell": {"a": 6.529}, "sites": [["Sc", "4a", 0, 0, 0], ["Ir", "4c", 0.25, 0.25, 0.25], ["Pd", "4d", 0.75, 0.75, 0.75], ["In", "4b", 0.5, 0.5, 0.5]]}}, "values": {"formation_energy_eV_per_atom": -0.796, "energy_above_hull_meV_per_atom": 51, "cohesive_energy_eV_per_atom": 5.21, "band_gap_eV": 0.0, "states_at_fermi_level_per_eV_per_atom": 0.47, "unenhanced_sommerfeld_coefficient_mJ_per_K2_per_mol_of_atoms": 1.12, "density_g_per_cm3": 11.2, "volume_Å3_per_atom": 17.0, "magnetic_order": "none", "formation_energy_with_spin_orbit_eV_per_atom": -0.782, "band_gap_with_spin_orbit_eV": 0.0, "states_at_fermi_level_with_spin_orbit_per_eV_per_atom": 0.49, "dimensions_of_bonding": 3, "is_polar": false, "nearest_neighbours_Å": {"Ir–In": 2.81, "Sc–Ir": 2.81, "Sc–Pd": 2.81}, "neighbours": {"Sc": "4 Ir at 2.81 Å, 4 Pd at 2.81 Å and 6 In at 3.24 Å", "Ir": "4 In at 2.81 Å, 4 Sc at 2.81 Å and 6 Pd at 3.24 Å", "Pd": "4 Sc at 2.81 Å, 4 In at 2.81 Å and 6 Ir at 3.24 Å", "In": "4 Ir at 2.81 Å, 4 Pd at 2.81 Å and 6 Sc at 3.24 Å"}, "lowest_mixture_of_other_formulas": [{"formula": "ScIr", "space_group": "Pm-3m", "share_of_atoms": 0.5, "formation_energy_eV_per_atom": -1.122, "structure_is_from": "the Materials Project"}, {"formula": "Pd13In9", "space_group": "P-3m1", "share_of_atoms": 0.262, "formation_energy_eV_per_atom": -0.588, "structure_is_by_analogy": true}, {"formula": "Pd2In3", "space_group": "P-3m1", "share_of_atoms": 0.238, "formation_energy_eV_per_atom": -0.556, "structure_is_from": "the Materials Project"}], "energy_above_that_mixture_meV_per_atom": 51}, "notes_on_the_results": {"notes": ["The formation energy is relative to hcp Sc (ferromagnetic in r²SCAN, unlike the real metal; the moments lower that metal by about 40 meV per Sc atom), fcc Ir, fcc Pd (ferromagnetic in r²SCAN, unlike the real metal; the moments lower that metal by about 10 meV per Pd atom) and tetragonal In.", "No lower state came from starting with parallel or opposed spins."]}, "run_times": {"relaxation_and_ground_state": ["The learned potential PET-MAD, first guess at the structure, which DFT may not use (4 atoms): 12 s on 4 vCPUs (AMD EPYC).", "Our DFT code, r²SCAN single point, 7 runs: from 5 s (4 atoms, 8×8×8 k-mesh, light settings) to 22 s (8 atoms, 256 k-points, spin-polarised, light settings) on 4 vCPUs (AMD EPYC), summing to 80 s.", "Our DFT code, r²SCAN relaxation, 2 runs (4 atoms, 4 steps): 9 s (8×8×8 k-mesh) and 19 s (15×15×15 k-mesh) on 4 vCPUs (AMD EPYC).", "Our DFT code, r²SCAN single point with band energies (4 atoms, 9×9×9 k-mesh, bands at 108 k-points): 11 s on 4 vCPUs (AMD EPYC).", "Our DFT code, r²SCAN single point with density of states (4 atoms, 2,000 k-points): 13 s on 4 vCPUs (AMD EPYC).", "Our DFT code, r²SCAN+SOC single point with density of states (4 atoms, 2,000 k-points): 10 s on 16 vCPUs (AMD EPYC).", "Together these used 12 vCPU-minutes."]}}